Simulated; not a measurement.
{"formula": "KCd4As3", "space_group": "R-3m", "property": "quasiparticle band gap", "method": {"name": "G₀W₀ from HSE06, without phonons or spin–orbit coupling", "program": "dft", "known_error": "In our tests on six crystals whose gaps in r²SCAN are too narrow to start from, G₀W₀ from HSE06 without spin–orbit coupling was 0.1 to 0.5 eV wider than the measured gap."}, "caution": "The crystal's structure or ground state is in some doubt; see the notes after the results.", "structure": {"cell": {"a": 4.474, "c": 35.752}, "sites": [["K", "3a", 0, 0, 0], ["Cd", "6c", 0, 0, 0.1987], ["Cd", "6c", 0, 0, 0.4107], ["As", "3b", 0, 0, 0.5], ["As", "6c", 0, 0, 0.2728]], "relaxed_in": "r²SCAN+rVV10", "starting_structure": "a measured one from the Crystallography Open Database"}, "values": {"band_gap_eV": null}, "ground_state": {"method": "r²SCAN+rVV10", "program": "dft", "energy_above_hull_meV_per_atom": 0, "band_gap_eV": 0.0, "magnetic_order": "none"}, "notes_on_the_results": {"notes": ["G₀W₀ gives no result, since HSE06 leaves this crystal with no gap, or one under 0.1 eV, and so would screen it as a metal. It counts as no value, but on 64 k-points and with nothing extrapolated, the gap was 0.08 eV at the start and 0.03 in G₀W₀.", "The remaining notes are on the crystal's structure and ground state.", "Learned potentials relaxed some other structures of this formula and put them higher, and DFT didn't calculate them, so one may still be lower.", "The ground state's bands, in r²SCAN+rVV10, touch or overlap only slightly, and that functional can close a real gap."]}, "run_times": {"this_property": ["G₀W₀@HSE06 quasiparticle energies with their ground state, 2 runs (8 atoms, 536 bands, 100 eV screening cutoff): 21 s (32 k-points) and 29 s (64 k-points) on 16 vCPUs (AMD EPYC)."]}}